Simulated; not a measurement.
{"formula": "K2GeF6", "space_group": "P6_3mc", "property": "infrared spectrum", "method": {"name": "r²SCAN, from the harmonic vibrations at Γ and the Born charges", "program": "dft", "known_error": "In our tests of r²SCAN on 200 measured infrared and Raman lines of 41 crystals, half of the frequencies were within 1.6% and nine in ten within 7%, soft ones worst, but no intensity was compared with a measurement."}, "notes": ["By symmetry, the optical modes are 9E2, seen in Raman spectra alone; 6A1 + 8E1, seen in both Raman and infrared spectra; and 2A2 + 7B1 + 2B2, seen in neither.", "Only a few kinds of bond are examined in naming a mode's motion, so it may also stretch others.", "The lines are at their harmonic, transverse frequencies. Stability away from Γ wasn't calculated. Intensities are areas, averaged over directions and for a mole of the formula as it's written. A relative one has the largest as 100, and is null where symmetry forbids the line. Brackets give the direction of the field that is absorbed. Only the main shares of the kinetic energy are given.", "The remaining notes are on the crystal's structure and ground state.", "The gap of a halide in r²SCAN is typically 25 to 35% too narrow, by our tests."], "values": {"infrared_active_lines": 14, "strongest_line_cm-1": 591, "its_intensity_km_per_mol": 540, "total_intensity_km_per_mol": 1575, "highest_polar_longitudinal_frequency_cm-1": 641, "lines": [{"frequency_cm-1": 52, "symmetry": "E2", "relative_intensity": null, "raman_active": true, "kinetic_energy": "F 57%, Ge 27%, K 16%", "motion": "shifts GeF₆ groups"}, {"frequency_cm-1": 65, "symmetry": "E2", "relative_intensity": null, "raman_active": true, "kinetic_energy": "F 87%", "motion": "turns GeF₆ groups"}, {"frequency_cm-1": 66, "symmetry": "B2", "relative_intensity": null, "raman_active": false, "kinetic_energy": "F 100%", "motion": "turns GeF₆ groups"}, {"frequency_cm-1": 79, "symmetry": "E1 (⊥ c)", "relative_intensity": 1, "raman_active": true, "kinetic_energy": "F 98%", "motion": "turns GeF₆ groups"}, {"frequency_cm-1": 84, "symmetry": "A2", "relative_intensity": null, "raman_active": false, "kinetic_energy": "F 100%", "motion": "turns GeF₆ groups"}, {"frequency_cm-1": 99, "symmetry": "B1", "relative_intensity": null, "raman_active": false, "kinetic_energy": "F 52%, Ge 48%", "motion": "shifts GeF₆ groups"}, {"frequency_cm-1": 99, "symmetry": "A1 (∥ c)", "relative_intensity": 11, "raman_active": true, "kinetic_energy": "K 83%"}, {"frequency_cm-1": 110, "symmetry": "E2", "relative_intensity": null, "raman_active": true, "kinetic_energy": "K 93%"}, {"frequency_cm-1": 113, "symmetry": "B1", "relative_intensity": null, "raman_active": false, "kinetic_energy": "K 98%"}, {"frequency_cm-1": 119, "symmetry": "E1 (⊥ c)", "relative_intensity": 24, "raman_active": true, "kinetic_energy": "K 82%"}, {"frequency_cm-1": 125, "symmetry": "A1 (∥ c)", "relative_intensity": 8, "raman_active": true, "kinetic_energy": "K 87%"}, {"frequency_cm-1": 136, "symmetry": "E1 (⊥ c)", "relative_intensity": 18, "raman_active": true, "kinetic_energy": "K 86%"}, {"frequency_cm-1": 136, "symmetry": "E2", "relative_intensity": null, "raman_active": true, "kinetic_energy": "K 83%"}, {"frequency_cm-1": 139, "symmetry": "B1", "relative_intensity": null, "raman_active": false, "kinetic_energy": "K 99%"}, {"frequency_cm-1": 209, "symmetry": "E1 (⊥ c)", "relative_intensity": 0, "raman_active": true, "kinetic_energy": "F 100%", "motion": "bends GeF₆ groups"}, {"frequency_cm-1": 216, "symmetry": "E2", "relative_intensity": null, "raman_active": true, "kinetic_energy": "F 100%", "motion": "bends GeF₆ groups"}, {"frequency_cm-1": 219, "symmetry": "A2", "relative_intensity": null, "raman_active": false, "kinetic_energy": "F 100%", "motion": "bends GeF₆ groups"}, {"frequency_cm-1": 224, "symmetry": "B2", "relative_intensity": null, "raman_active": false, "kinetic_energy": "F 100%", "motion": "bends GeF₆ groups"}, {"frequency_cm-1": 315, "symmetry": "A1 (∥ c)", "relative_intensity": 8, "raman_active": true, "kinetic_energy": "F 85%", "motion": "bends GeF₆ groups"}, {"frequency_cm-1": 322, "symmetry": "B1", "relative_intensity": null, "raman_active": false, "kinetic_energy": "F 96%", "motion": "bends GeF₆ groups"}, {"frequency_cm-1": 324, "symmetry": "E2", "relative_intensity": null, "raman_active": true, "kinetic_energy": "F 99%", "motion": "bends GeF₆ groups"}, {"frequency_cm-1": 327, "symmetry": "E1 (⊥ c)", "relative_intensity": 3, "raman_active": true, "kinetic_energy": "F 99%", "motion": "bends GeF₆ groups"}, {"frequency_cm-1": 338, "symmetry": "A1 (∥ c)", "relative_intensity": 18, "raman_active": true, "kinetic_energy": "F 80%, Ge 20%", "motion": "bends GeF₆ groups"}, {"frequency_cm-1": 339, "symmetry": "E1 (⊥ c)", "relative_intensity": 51, "raman_active": true, "kinetic_energy": "F 66%, Ge 34%", "motion": "bends GeF₆ groups"}, {"frequency_cm-1": 342, "symmetry": "E2", "relative_intensity": null, "raman_active": true, "kinetic_energy": "F 66%, Ge 33%", "motion": "bends GeF₆ groups"}, {"frequency_cm-1": 368, "symmetry": "B1", "relative_intensity": null, "raman_active": false, "kinetic_energy": "F 82%, Ge 17%", "motion": "bends GeF₆ groups"}, {"frequency_cm-1": 475, "symmetry": "E2", "relative_intensity": null, "raman_active": true, "kinetic_energy": "F 100%", "motion": "stretches Ge–F antisymmetrically"}, {"frequency_cm-1": 483, "symmetry": "E1 (⊥ c)", "relative_intensity": 0, "raman_active": true, "kinetic_energy": "F 100%", "motion": "stretches Ge–F antisymmetrically"}, {"frequency_cm-1": 591, "symmetry": "E1 (⊥ c)", "relative_intensity": 100, "raman_active": true, "kinetic_energy": "F 72%, Ge 28%", "motion": "stretches Ge–F antisymmetrically"}, {"frequency_cm-1": 592, "symmetry": "A1 (∥ c)", "relative_intensity": 49, "raman_active": true, "kinetic_energy": "F 73%, Ge 27%", "motion": "stretches Ge–F antisymmetrically"}, {"frequency_cm-1": 598, "symmetry": "E2", "relative_intensity": null, "raman_active": true, "kinetic_energy": "F 72%, Ge 28%", "motion": "stretches Ge–F antisymmetrically"}, {"frequency_cm-1": 611, "symmetry": "B1", "relative_intensity": null, "raman_active": false, "kinetic_energy": "F 100%", "motion": "stretches Ge–F symmetrically"}, {"frequency_cm-1": 611, "symmetry": "A1 (∥ c)", "relative_intensity": 0, "raman_active": true, "kinetic_energy": "F 100%", "motion": "stretches Ge–F symmetrically"}, {"frequency_cm-1": 639, "symmetry": "B1", "relative_intensity": null, "raman_active": false, "kinetic_energy": "F 68%, Ge 32%", "motion": "stretches Ge–F antisymmetrically"}]}, "structure": {"cell": {"a": 5.696, "c": 9.26}, "sites": [["K", "2a", 0, 0, 0], ["K", "2b", "1/3", "2/3", 0.2237], ["Ge", "2b", "1/3", "2/3", 0.8402], ["F", "6c", 0.1811, 0.8189, 0.7327], ["F", "6c", 0.4817, 0.5183, 0.9546]], "relaxed_in": "r²SCAN", "starting_structure": "a calculated one from the Materials Project"}, "ground_state": {"method": "r²SCAN", "program": "dft", "energy_above_hull_meV_per_atom": 0, "magnetic_order": "none"}, "notes_on_the_results": {"notes": ["The Born charges, as means over directions and each element's atoms, are 1.19 for K, 3.37 for Ge and −0.96 for F. A line's dipole needn't follow from the mean Born charges, since their principal values run from −1.36 to −0.71 for F."]}, "run_times": {"this_property": ["r²SCAN DFPT Γ-point phonons, permittivity and Born charges with their ground state (18 atoms, 48 k-points, further k-points of its own for the field's response): 4 s on one H100 GPU."]}}